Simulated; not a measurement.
{"formula": "CsCdCrCl6", "space_group": "P312", "property": "magnetic ground state among collinear orders", "method": {"name": "r²SCAN+U+rVV10 (U = 1 eV on Cr)", "program": "dft", "known_error": "On oxides and halides with a U in our tests, it told rightly whether a magnet has a net moment or is an antiferromagnet in 158 of 184, missed measured ordered moments by 0.3 μB on average, and gave an order to 10 of 11 that really have none. Its competing phases and elements may have used any of our builds. Put on one zero, their energies agreed within 0.13 meV per atom in nine of ten, but about one magnetic run in fifty ended in another state."}, "notes": ["The moments are spins alone, and a site's is that within a sphere whose radius is about 0.4 of its atom's shortest bond.", "In our tests on five chlorides and bromides, the gap in r²SCAN with a U was up to 1.5 eV too narrow.", "The nearest spins form triangles, whose three spins can't all be opposed. So a non-collinear order, which this search leaves out, may be lower."], "caution": "Some of these results are doubtful; see the notes after them.", "structure": {"cell": {"a": 6.476, "c": 7.707}, "sites": [["Cs", "1a", 0, 0, 0], ["Cd", "1d", "1/3", "2/3", 0.5], ["Cr", "1f", "2/3", "1/3", 0.5], ["Cl", "6l", 0.3796, 0.0301, 0.3197]], "relaxed_in": "r²SCAN+U+rVV10 (U = 1 eV on Cr)", "starting_structure": "a calculated one from the Alexandria database"}, "values": {"magnetic_order": "antiferromagnetic", "kind_of_order_is_decided_in_this_method": true, "net_moment_μB_per_formula_unit": 0.0, "site_moments_μB": {"Cr": [2.75, -2.75]}, "list_of_orders": [{"order": "the ground state's order (spins opposed in 2/3 of the Cr–Cr pairs at 6.48 Å and all at 7.71 Å)", "energy_meV_per_magnetic_atom": -0.6}, {"order": "spins opposed in 2/3 of the Cr–Cr pairs at 6.48 Å and none at 7.71 Å", "energy_meV_per_magnetic_atom": -0.6}, {"order": "parallel spins", "energy_meV_per_magnetic_atom": 0}, {"order": "spins opposed in none of the Cr–Cr pairs at 6.48 Å and all at 7.71 Å", "energy_meV_per_magnetic_atom": 0.0}]}, "ground_state": {"method": "r²SCAN+U+rVV10", "program": "dft", "energy_above_hull_meV_per_atom": 47}, "notes_on_the_results": {"notes": ["By their coarse meshes of k-points, the list's energies can be several meV off.", "The lowest orders that were compared lie within 1 meV per magnetic atom of each other, so in this method the crystal would order only below about 10 K, if at all, unless other pairs of spins couple more strongly.", "Spins are opposed in 2/3 of the Cr–Cr pairs at 6.48 Å and in all at 7.71 Å. The spins form alternating (101) layers, 4.5 Å apart. With its spins parallel, the net moment is 3.00 μB per formula unit, which counts the spin outside the spheres too.", "This is the lowest state found from five collinear starts. The list's distances and energies, per Cr, are from rougher runs with fewer k-points, on the structure relaxed from parallel spins. With the full k-points, and relaxed only where that promised a gain, this state lies 0.6 meV per Cr below parallel spins. Relaxing this order promised next to no gain, so its structure is the one to which the parallel start relaxed. The list leaves out the state without moments, which lies at +3342."]}}